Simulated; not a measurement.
{"formula": "SrSbAsO6", "space_group": "P312", "property": "Pockels effect", "method": {"name": "r²SCAN perturbation theory for χ⁽²⁾, the Raman tensors, the Born charges and the vibrations at Γ, in a clamped cell at 0 K and at low optical frequency", "program": "The DFT code, with our own scripts for combining those by Veithen, Gonze and Ghosez's formula", "known_error": "In our tests on ten bulk crystals with gaps over 1.5 eV in r²SCAN, a main entry was typically 16% from the measured one and 0.6 to 1.3 times it, but three or four times off against films of AlN and GaN, and other entries were rougher."}, "notes": ["r is in Voigt's notation, with x along a and z along c. Symmetry gives the entries that aren't listed, and all change sign in the inverted crystal.", "Each largest value is over all polarisations of the light and directions of the field. The field's sense, which isn't given, is the one that makes r positive, and its parts' signs follow that.", "A field E changes the refractive index n by −n³rE/2.", "The values leave out spin–orbit coupling.", "The remaining notes are on the crystal's structure and ground state.", "The gap in r²SCAN is typically 20 to 30% too narrow, by our tests."], "values": {"largest_r_pm_per_V": 0.67, "largest_n3r_pm_per_V": 4.31, "largest_n3r_over_the_permittivity_along_the_field_pm_per_V": 0.41, "of_the_largest_r": {"light_polarised": "along a", "field": "at θ = 90° from z and φ = 90° from x", "electrons_part_pm_per_V": 0.43, "ions_part_pm_per_V": 0.24, "clamped_permittivity_along_the_field": 10.4, "vibrations_that_give_most": [{"frequency_cm-1": 376, "part_pm_per_V": 0.2, "kinetic_energy": "63% on As, 18% on O and 18% on Sb"}, {"frequency_cm-1": 235, "part_pm_per_V": 0.19, "kinetic_energy": "97% on O"}, {"frequency_cm-1": 127, "part_pm_per_V": -0.08, "kinetic_energy": "77% on Sr"}]}, "r_pm_per_V": {"r22": -0.67, "r41": 0.02}, "electrons_parts_pm_per_V": {"r22": -0.43, "r41": 0.0}, "ions_parts_pm_per_V": {"r22": -0.24, "r41": 0.02}, "refractive_indices_for_light_polarised": {"across c": 1.862, "along c": 1.693}}, "structure": {"cell": {"a": 5.088, "c": 5.422}, "sites": [["Sr", "1a", 0, 0, 0], ["Sb", "1d", "1/3", "2/3", 0.5], ["As", "1f", "2/3", "1/3", 0.5], ["O", "6l", 0.3896, 0.0204, 0.3031]], "relaxed_in": "r²SCAN", "starting_structure": "a calculated one from the Alexandria database"}, "ground_state": {"method": "r²SCAN", "program": "dft", "energy_above_hull_meV_per_atom": 17, "magnetic_order": "none"}, "notes_on_the_results": {"notes": ["The electrons' response keeps r²SCAN's own gap, which is about 3.9 eV on its k-mesh, though a mesh can miss the band edges. The cell is clamped, as above its acoustic resonances, so the part that a piezoelectric strain adds is left out.", "The product n³r is largest for about the same light and field as r.", "The ratio of n³r to the clamped permittivity along the field is largest for about the same light and field as r."]}, "run_times": {"this_property": ["r²SCAN DFPT Raman tensors and χ⁽²⁾ with their ground state (9 atoms, 3×3×3 k-mesh, 180-point k-mesh for the density and further k-points of its own for the field's response): 63 s on 16 vCPUs (Intel Xeon).", "r²SCAN DFPT Γ-point phonons, permittivity and Born charges with their ground state (9 atoms, 81 k-points, further k-points of its own for the field's response): 10 s on 16 vCPUs (AMD EPYC).", "Together these used 19 vCPU-minutes."]}}